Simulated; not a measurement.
{"formula": "Zr", "space_group": "P6_3/mmc", "property": "relaxed structure and formation energy", "method": {"name": "r²SCAN", "program": "dft", "known_error": "On elements in our tests, it missed measured volumes by 1.5% on average. Its competing phases and elements may have used one too. Put on one zero, their energies agreed within 0.13 meV per atom in nine of ten, but about one magnetic run in fifty ended in another state."}, "notes": ["A learned potential took the relaxation's first steps, and DFT finished it. No distortion of lower symmetry was looked for, except any that an order of spins or orbitals brings, so the crystal may be unstable against one.", "The hull is built from a list of measured and predicted phases of these elements, in the same method. Most of those were relaxed by a learned potential and then loosely by DFT, which in a few left the potential's cell as it was.", "In our tests the cohesive energies of 22 transition metals missed by 0.4 eV per atom on average, and a compound carries its elements' errors in proportion.", "The states at the Fermi level are averaged over about 0.1 eV.", "A label such as Zr1 counts that element's sites, in the structure's order.", "A crystal with this formula and space group has been made, but this one began from another, predicted structure, and needn't have the same arrangement of atoms."], "values": {"formation_energy_eV_per_atom": 0.068, "energy_above_hull_meV_per_atom": 68, "cohesive_energy_eV_per_atom": 5.62, "band_gap_eV": 0.0, "states_at_fermi_level_per_eV_per_atom": 1.46, "unenhanced_sommerfeld_coefficient_mJ_per_K2_per_mol_of_atoms": 3.44, "density_g_per_cm3": 6.42, "volume_Å3_per_atom": 23.59, "magnetic_order": "none", "dimensions_of_bonding": 3, "is_polar": false, "nearest_neighbours_Å": {"Zr–Zr": 3.2}, "neighbours": {"Zr1": "12 Zr (6 at 3.20 and 6 at 3.24 Å) [cuboctahedron]", "Zr2": "12 Zr (6 at 3.20 and 6 at 3.24 Å) [anticuboctahedron]"}}, "measured": ["Measured on Zr (hcp, P63/mmc): Sommerfeld coefficient 2.9 mJ/(K²·mol of atoms).", "Measured on Zr (α, A3, P63/mmc): Sommerfeld coefficient 2.77 mJ/(K²·mol of atoms).", "Measured on Zr (phase not stated): band gap 0 eV (a metal, no gap).", "Measured on Zr (β (bcc), Im-3m): band gap 0 eV (metallic, no gap).", "Measured on Zr (hcp, P63/mmc): cohesive energy 146 kcal/mol (heat of sublimation).", "Measured on Zr (α, A3, P63/mmc): cohesive energy 145.5 kcal/mol (heat of sublimation at 298 K).", "Measured on Zr (hexagonal, P63/mmc): cohesive energy 6.25 eV per atom.", "Measured on Zr (α, P63/mmc): density 6.5 g/cm³.", "Measured on Zr (α, hcp, P63/mmc): density 6.5 g/cm³ (298 K).", "Measured on Zr (Im-3m): volume 23.72 Å³/atom (diffraction)."], "structure": {"cell": {"a": 3.243, "c": 10.363}, "sites": [["Zr", "2a", 0, 0, 0], ["Zr", "2c", "1/3", "2/3", 0.25]], "relaxed_in": "r²SCAN", "before_relaxation": {"source": "a calculated one from the Alexandria database", "space_group": "P6_3/mmc", "cell": {"a": 3.218, "c": 10.429}, "sites": [["Zr", "2a", 0, 0, 0], ["Zr", "2c", "1/3", "2/3", 0.25]]}}, "notes_on_the_results": {"notes": ["The formation energy is relative to ω-Zr (lower in r²SCAN than its usual form).", "Another structure of this formula, a measured one (COD 9008523) in space group P6_3/mmc too but with its atoms arranged differently, lies 56 meV per atom below the crystal. That structure has a formation energy of 0.012 eV per atom and 23.5 Å³ per atom, and is listed with 2 atoms in its primitive cell. On its own mesh of k-points, that structure's gap is zero in r²SCAN.", "No lower state came from starting with parallel or opposed spins."]}, "run_times": {"relaxation_and_ground_state": ["The learned potential PET-MAD, first guess at the structure, which DFT may not use (4 atoms): 13 s on 4 vCPUs (AMD EPYC).", "r²SCAN single point, 7 runs: from 6 s (4 atoms, 484 k-points, light settings) to 18 s (8 atoms, 288 k-points, spin-polarised, light settings) on 4 vCPUs (AMD EPYC), summing to 66 s.", "r²SCAN relaxation (4 atoms, 576 k-points, 4 steps): 9 s on 4 vCPUs (AMD EPYC).", "r²SCAN relaxation (4 atoms, 2,800 k-points, 4 steps): 10 s on 16 vCPUs (AMD EPYC).", "r²SCAN single point with band energies (4 atoms, 576 k-points, bands at 194 k-points): 12 s on 4 vCPUs (AMD EPYC).", "Together these used 9.3 vCPU-minutes."]}}